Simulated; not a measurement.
{"property": "binding of a point defect to a dislocation", "host": "SiC", "host_structure": "4H", "dislocation": "basal 90° Shockley partial", "burgers_vector": "1/3⟨1-100⟩, 1.78 Å long", "line": "⟨11-20⟩", "glide_plane": "(0001)", "core": "Si core", "form": "glide set, with the double-period reconstruction", "defect": "Ga in place of Si", "series": ["Substitutes for Si, and its vacancy, at the basal 90° Shockley partial (Si core; double period) in 4H-SiC, by defect", "Ga in place of Si at the dislocations of 4H-SiC, by dislocation"], "definition": "The defect's energy in the perfect crystal less that at its best place found at the core, each over the same cell without it, so that a positive value means attraction. The defect is defined by the atoms added and removed, and may take any shape. The main value has the Fermi level at the middle of each method's own gap, and on each side the charge that HSE06 makes stable there, among those found. The cores' own bands keep their filling.", "cell": "A periodic cell of 896 atoms, 12.3 Å long along the line, has two straight dislocations of opposite sign, joined by a ribbon of single Shockley stacking fault. Each lies 19 Å from the nearest other, and the cell was strained to cancel its mean stress, except along the line. The two cores are chemically unlike. One dislocation takes the defect.", "method": "Plane-wave PAW DFT in our DFT code, at 0 K, with no vibrations or spin–orbit coupling. Every run has a cutoff of 330 eV (the middle of its fade, and below the program's default for many elements) and Gaussian smearing of 0.01 eV. r²SCAN relaxed the structures, at its own lattice. The values in HSE06 and a dielectric-dependent r²SCAN hybrid (15.1% exact exchange, which is 1/ε∞ in r²SCAN) are single points on those. Each supercell's energy follows our DFT code's search for lower electronic states, magnetic ones included. The reference is a perfect supercell of 896 atoms with the same length along the line. Forces are under 0.02 eV/Å, at the k-point (¼, ¼, ¼). Charged cells have Kumagai and Oba's correction, with r²SCAN's static permittivity (a mean of 10.0), and the two cells are aligned by the potential at the atoms farthest from the cores. A charge counts only where our own test finds its carriers bound to the defect, and not spread through the cell or along a core. A carrier that only a hybrid's own relaxation would trap is missed.", "search": "At the core the learned potential PET-MAD made 64 relaxations, from unlike sites and from random leaps. At each charge of the main search another learned potential relaxed 42 starts. DFT relaxed 24 structures: the lowest of those and some sites picked for their strain or bonding, and at other charges its own lowest and some with a bond opened. The perfect crystal was searched likewise, with 6 in DFT.", "known_errors": "This kind of calculation missed its small check against measurements. In Si, r²SCAN binds neutral O 44% and neutral B 90% more strongly than measured, and neutral Au 53% more weakly, though measurements average over sites. A weaker check of sites, mostly against images of nitride alloys, passed with 9 of 10: in eight cases in GaN, AlN and diamond (four from one experiment) r²SCAN puts the solute on the observed side of the core, as its size alone would, and in GaN it picks the dislocation that gathers more Al, but not the one that gathers more Mg. Binding energies in other hosts, and the charge levels, are unchecked. In 15 repeats, a cell with 1.8 times the atoms changed r²SCAN's binding by 0.025 eV (3%) on average, and by up to 0.08 eV (20%) for a charged dopant in GaAs. In 5, a longer line changed it by 0.016 eV (1%) on average. In 29 random cases, two searches from different seeds, one twice as wide and neither with exchanges of atoms, gave main values within 0.05 eV in 25. For a vacancy and an interstitial in SiC they differed by 0.6 and 0.7 eV (19 and 66%). In 6 cases the energy at some charge differed by over 0.1 eV, so the other charges and the levels are less sure. On 67 bindings in 14 semiconductors, r²SCAN in VASP differed by 0.024 eV (2%) on average, and at most by 0.18 eV (43%), for Cu in InP. That leaves out five in which VASP ended in another spin state, and those in which it gave no value. In 58 tests of r²SCAN, PBEsol and RPBE on small cells, these settings gave forces within 0.5% of those at 600 eV with the default cores.", "charge": {"at_the_core": -1, "in_the_perfect_crystal": -1}, "binding_energy_eV": {"r²SCAN": 0.54, "HSE06": 0.57, "dielectric-dependent r²SCAN hybrid": 0.56}, "agreement": "All find attraction. They span 0.03 eV, or 5% of their mean size.", "by_charge": {"+3": {"r²SCAN at the core": "3 C at 1.90–1.95 Å, 0.0 μB, but not stable while the clean core is neutral, so the core itself may hold these carriers", "r²SCAN in the perfect crystal": "not calculated"}, "+2": {"r²SCAN at the core": "3 C at 1.91–1.95 Å, 1.0 μB, but not stable while the clean core is neutral, so the core itself may hold these carriers", "r²SCAN in the perfect crystal": "not calculated"}, "+1": {"r²SCAN at the core": "3 C at 1.92–1.94 Å, 0.0 μB", "r²SCAN in the perfect crystal": "leaves holes in a band"}, "0": {"r²SCAN at the core": "3 C at 1.95–1.98 Å, 1.0 μB", "r²SCAN in the perfect crystal": "4 C at 1.99–2.01 Å, 1.0 μB", "binding_eV": {"r²SCAN": 1.37, "HSE06": 1.66}}, "−1": {"r²SCAN at the core": "4 C at 2.04–2.08 Å, 0.0 μB", "r²SCAN in the perfect crystal": "4 C at 2.00 Å, 0.0 μB", "binding_eV": {"r²SCAN": 0.54, "HSE06": 0.57}}}, "charge_levels": {"about": "Transitions between the charges that count, in eV above the perfect crystal's valence edge, so with no shallow, hydrogen-like ones. HSE06 has only the charges that r²SCAN makes stable, or nearly so, in or near its gap, at the core or in the crystal. The core's are given only within the window in which the clean core stays neutral, as judged by the clean array's bands and by opening a bond to trap two carriers.", "r²SCAN": {"crystal's_gap": 2.61, "in_the_perfect_crystal": {"0/−1": 0.13}, "window": [0.48, 2.4], "at_the_core": {"+1/−1": 0.97}, "binding_eV_with_the_Fermi_level_at_the_window's_ends": [1.52, 0.54]}, "HSE06": {"crystal's_gap": 3.14, "in_the_perfect_crystal": {"0/−1": 0.17}, "window": [0.6, 2.91], "at_the_core": {"+1/−1": 1.32}, "binding_eV_with_the_Fermi_level_at_the_window's_ends": [2.01, 0.57]}}, "by_place": {"about": "r²SCAN's binding at each unlike place that it relaxed, with the charge −1 there and in the perfect crystal. The crystal has hexagonal and cubic sites, and the reference is the lower, so a place of the other sort includes their difference.", "columns": ["x from the core's middle (Å)", "y", "the clean site's volume (% over the crystal's)", "nearest atoms", "binding (eV)"], "rows": [[0.2, -2.0, 8.1, "4 C at 2.04–2.08 Å", 0.54], [-0.1, -2.0, 6.8, "4 C at 2.00–2.13 Å", 0.41], [-0.3, 0.6, 11.0, "3 C + 1 Si at 1.97–2.36 Å", 0.13], [0.4, 0.6, 11.1, "3 C + 1 Si at 1.96–2.36 Å", 0.07], [-2.4, 0.6, 14.5, "3 C + 1 Si at 1.98–2.33 Å", -0.05], [5.4, 10.5, 0.2, "4 C at 1.99 Å", -0.08, "between the dislocations"], [1.8, 3.1, -5.3, "4 C at 1.96–1.99 Å", -0.35]]}, "structures_in_r²SCAN": {"about": "Of the main states. Atoms are given in Å from the guest, with z along the line, and at the core y normal to (0001). The crystal's nearest neighbours are 1.89 Å apart. A Löwdin charge depends on its basis, and suits only a comparison of the two places.", "clean_core": {"period_ang": 6.16, "in_6.16_ang_of_line": {"rings_of_3_4_5_or_7_atoms": {"5": 4, "7": 8}, "atoms_without_their_four_usual_neighbours": {"Si bonded to 3 C and 1 Si": 4}}, "shortest_and_longest_bonds_ang": {"Si–C": [1.83, 2.04], "Si–Si": [2.33, 2.33]}, "least_and_greatest_bond_angle_deg": [94, 134]}, "at_the_core": {"ang_from_the_core's_middle": 2.0, "side": "away from the extra half-plane (stretched)", "clean_site's_Voronoi_volume_percent_over_the_crystal's": 8.1, "clean_site's_neighbours": {"C": 4}, "electron's_potential_energy_at_the_clean_site_over_the_far_atoms'_eV": -0.38, "nearest_atoms": "4 C at 2.04–2.08 Å", "ang_off_its_site": 0.02, "host_atoms_that_moved_over_0.3_bonds": 0, "Lowdin_charge_e": 0.55, "moment_added_to_the_cell_muB": 0.0, "charge_correction_eV": 0.07, "atoms": ["Ga 0.00 0.00 0.00", "C 0.56 1.96 0.14", "C -1.16 -0.64 1.56", "C 1.92 -0.68 -0.07", "C -1.17 -0.64 -1.60", "Si -0.45 2.63 -1.22", "Si -0.29 0.02 3.06", "Si 1.75 -2.54 -0.07", "Si -0.29 0.02 -3.08", "Si -1.04 -2.52 1.48", "Si 2.78 -0.02 1.46", "Si -1.05 -2.52 -1.58", "C -0.09 -3.16 -0.06", "Si 2.75 -0.02 -1.62", "Si 0.24 2.67 1.83", "Si -2.97 -0.04 1.46"]}, "in_the_perfect_crystal": {"nearest_atoms": "4 C at 2.00 Å", "ang_off_its_site": 0.0, "host_atoms_that_moved_over_0.3_bonds": 0, "Lowdin_charge_e": 0.53, "moment_added_to_the_cell_muB": 0.0, "charge_correction_eV": 0.07, "atoms": ["Ga 0.00 0.00 0.00", "C -0.94 -0.67 1.63", "C -0.94 -0.67 -1.63", "C 1.88 -0.67 0.00", "C 0.00 2.00 0.00", "Si -0.02 -0.01 -3.08", "Si -0.02 -0.01 3.08", "Si 2.68 -0.01 1.53", "Si 2.68 -0.01 -1.53", "Si -2.66 -0.01 -1.55", "Si -2.66 -0.01 1.55", "Si 1.77 2.53 0.00", "Si -0.88 2.53 1.53", "Si -0.88 2.53 -1.53", "Si 1.79 -2.51 0.00", "Si -0.90 -2.51 -1.55", "Si -0.90 -2.52 1.55"]}}, "run_times": ["r²SCAN relaxation of the host alone in the dipole's cell, with a search for lower electronic states, in our DFT code (896 atoms): 516 s on 32 vCPUs (AMD EPYC).", "a search of a defect's sites and shapes, with the learned potential PET-MAD, 2 runs (896 atoms): 181 to 258 s each on 16 vCPUs (AMD EPYC).", "r²SCAN relaxation of the defect in the dipole's cell, with a search for lower electronic states, in our DFT code, 7 runs (896 atoms): 571 to 3,069 s each on 32 vCPUs (AMD EPYC, Intel Xeon).", "relaxations with a learned potential, and not DFT, 8 runs (896 atoms): 7 to 16 s each on one shared H100.", "r²SCAN relaxation of the defect in the dipole's cell, with a search for lower electronic states, in our DFT code, 17 runs (896 atoms): 33 to 133 s each on one H100.", "r²SCAN relaxation of the host after the guest has left, in the dipole's cell, with a search for lower electronic states, in our DFT code (896 atoms): 44 s on one H100.", "HSE06 single point of the defect in the dipole's cell, with a search for lower electronic states, in our DFT code, 5 runs (896 atoms): 60 to 69 s each on one H100.", "HSE06 single point of the host alone in the dipole's cell, with a search for lower electronic states, in our DFT code (896 atoms): 58 s on one H200.", "r²SCAN relaxation of carriers that the clean core traps, in the dipole's cell, with a search for lower electronic states, in our DFT code, 2 runs (896 atoms): 600 to 648 s each on 32 vCPUs (AMD EPYC).", "HSE06 single point of carriers that the clean core traps, in the dipole's cell, with a search for lower electronic states, in our DFT code (896 atoms): 62 s on one H200.", "dielectric-dependent r²SCAN hybrid single point of the defect in the dipole's cell, with a search for lower electronic states, in our DFT code (896 atoms): 90 s on one H100.", "dielectric-dependent r²SCAN hybrid single point of the host alone in the dipole's cell, with a search for lower electronic states, in our DFT code (896 atoms): 86 s on one H100.", "r²SCAN relaxation of the host alone in the perfect supercell, with a search for lower electronic states, in our DFT code (896 atoms): 455 s on 32 vCPUs (AMD EPYC).", "r²SCAN relaxation of the defect in the perfect supercell, with a search for lower electronic states, in our DFT code, 2 runs (896 atoms): 1,855 to 2,460 s each on 32 vCPUs (Intel Xeon).", "r²SCAN relaxation of the defect in the perfect supercell, with a search for lower electronic states, in our DFT code, 4 runs (896 atoms): 49 to 70 s each on one H100.", "HSE06 single point of the defect in the perfect supercell, with a search for lower electronic states, in our DFT code, 2 runs (896 atoms): 63 to 111 s each on one H100.", "HSE06 single point of the host alone in the perfect supercell, with a search for lower electronic states, in our DFT code (896 atoms): 61 s on one H200.", "dielectric-dependent r²SCAN hybrid single point of the defect in the perfect supercell, with a search for lower electronic states, in our DFT code (896 atoms): 88 s on one H100.", "dielectric-dependent r²SCAN hybrid single point of the host alone in the perfect supercell, with a search for lower electronic states, in our DFT code (896 atoms): 88 s on one H100."]}